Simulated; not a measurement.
{"formula": "Cs2NaCrH6", "space_group": "P-3m1", "property": "refractive index and optical absorption", "method": {"name": "r²SCAN by independent particles, moved to HSE06's gap, without excitons, local fields, phonons or spin–orbit coupling", "program": "dft", "known_error": "We have no test on magnets, and in our tests on 54 other crystals with direct gaps over 1.2 eV, it missed the refractive index measured below the gap by 3% on average."}, "notes": ["In a magnet one shift for all transitions is crude, and those within an ion's own shell, which colour many such crystals, are missing.", "HSE06 can open a false gap in a magnetic chalcogenide, pnictide or intermetallic compound of V, Cr, Fe, Co or Ni that is really a metal, or make a real gap far too wide: in one of our tests three times the measured one.", "The onsets share the error of HSE06's gap. In our tests on 44 magnetic insulators of 3d metals, HSE06 missed the measured gap, mostly an edge of absorption, by 0.7 eV on average, and was usually too wide.", "The remaining notes are on the crystal's structure and ground state.", "r²SCAN can choose the wrong magnetic order, or give one to a crystal that really has none."], "caution": "Some of these results are doubtful; see the notes after them.", "values": {"refractive_index_at_long_wavelengths": 1.64, "electronic_permittivity": 2.7, "refractive_index_at_589_nm": 1.67, "refractive_index_at_589_nm_by_polarisation": {"across c": 1.68, "along c": 1.67}, "birefringence_at_long_wavelengths": 0.002, "birefringence_at_589_nm": 0.001, "abbe_number": 30, "onset_of_direct_absorption_at_1_per_μm_eV": 5.31, "onset_above_band_gap_eV": 0.49, "onset_of_direct_absorption_at_10_per_μm_eV": 5.87, "direct_absorption_at_589_nm_per_μm": 0, "efficiency_of_an_ideal_solar_cell_0.5_μm_thick_by_direct_absorption_percent": 0.0}, "structure": {"cell": {"a": 6.353, "c": 5.611}, "sites": [["Cs", "2d", "1/3", "2/3", 0.2923], ["Na", "1a", 0, 0, 0], ["Cr", "1b", 0, 0, 0.5], ["H", "6i", 0.1294, 0.8706, 0.6837]], "relaxed_in": "r²SCAN", "starting_structure": "a calculated one from the Alexandria database"}, "ground_state": {"method": "r²SCAN", "program": "dft", "energy_above_hull_meV_per_atom": 0, "magnetic_order": "antiferromagnetic"}, "notes_on_the_results": {"notes": ["Every transition is moved up by 1.52 eV, which makes the least direct gap 4.82 eV, as in HSE06. That is also its band gap.", "The transition across r²SCAN's least direct gap is forbidden or nearly so: its Kane energy 2|p|²/m is under 0.01 eV. The first transition at that point whose mean Kane energy is 1 eV or more lies 1.38 eV higher.", "Direct absorption that is under 1 per μm, but can still matter in a thick piece, begins at the least direct gap of 4.82 eV.", "Some polarisation reaches 1 per μm at 5.11 eV, and at 5.71 eV all of them do, a spread of 0.60 eV. By axis, it is first reached at 5.16 eV across c and 5.27 eV along c. In between, the strongest absorption falls back to 0.70 per μm, at 5.60 eV.", "Up to 12 eV, the mean ε₂, smoothed by 0.1 eV, has peaks of 4.9 at 6.3 eV and 2.2 at 9.3 eV.", "The order of its spins splits polarisations that the given structure makes alike, so the spread of the onsets is unsure, and the birefringence may owe something to that order.", "The remaining notes are on the crystal's structure and ground state.", "Without a U, the gap in r²SCAN of a compound with moments on an open d shell can be several times too narrow."]}, "run_times": {"this_property": ["HSE06 single point with band energies (20 atoms, 18 k-points, bands at 5 k-points, spin-polarised): 54 s on 16 vCPUs (Intel Xeon).", "r²SCAN single point with independent-particle optics (20 atoms, 144 k-points, 133 bands, k·p interpolation between the k-points, spin-polarised): 88 s on 16 vCPUs (Intel Xeon).", "r²SCAN single point with independent-particle optics (20 atoms, 144 k-points, 1 k-point for the optics, 46 empty bands, spin-polarised): 35 s on 16 vCPUs (Intel Xeon).", "Together these used 47 vCPU-minutes."]}}